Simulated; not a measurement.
{"property": "XPS core-level shifts at a defect", "host": "β-Si₃N₄", "formula": "Si3N4", "space_group": "P6_3/m", "defect": "B on a site of Si next to P on a site of Si", "symbol": "B_Si–P_Si(0)", "charge": 0, "series": ["Core-level shifts of B in β-Si₃N₄", "Core-level shifts of P in β-Si₃N₄", "Core-level shifts of the host's atoms around a guest on a site of Si next to P on a site of Si in β-Si₃N₄"], "method": "Every value is calculated by DFT, and not measured, in the plane-wave PAW program VASP 6.6.1. The cell has 168 sites, on a lattice from r²SCAN in our DFT code, with one mean-value k-point, a cutoff of 410 eV and the PAW files B_GW, N, P_GW and Si_GW. The start is the lowest state of this charge in an earlier search of many sites, shapes and spins, in r²SCAN and HSE06. Its relaxation is in the meta-GGA r²SCAN, as a closed shell. That state's bonds, charges and core levels are used to choose at most three atoms, within 5.5 Å of the defect. On that structure, r²SCAN, the screened hybrid HSE06 and the GGA PBEsol give each one's binding energy as the difference of two total energies (ΔSCF), without and with a whole core hole. Its electron leaves the cell, the valence electrons relax, and the atoms and the other core electrons are held. The hole has no spin, and there is no spin–orbit coupling. Such an energy holds a constant of the PAW file, so only its shift is given, from a reference in the same supercell. Our own code aligns each cell with the perfect one by its far atoms' core levels, and takes out the potential of a charged defect's images, as Kumagai and Oba's point charges (Phys. Rev. B 89, 195205) in the crystal's calculated static permittivity. Bader charges are from critic2, with the smooth valence density summed in the whole density's basins, so they can differ from all-electron ones. The warm-ups start from neutral atoms' density, which in a charged cell draws a harmless warning from VASP's mixer (BRMIX).", "definitions": "A positive shift is to a higher binding energy. It's that between two peaks of one sample, with one Fermi level, in the limit of few defects. A defect that moves the Fermi level also moves all the peaks together, which isn't counted. A charged defect's own potential is counted, with no screening by free carriers or by a nearby defect of the other sign. The initial-state part is from the Kohn–Sham core level in the ground state, and the screening part is the rest, which is negative where the electrons screen the hole better than at the reference. The final state is the one that an SCF with a closed shell reached, and there are no satellites, widths or intensities. Few atoms lie beside a dilute defect, so a shift doesn't show that its peak could be seen. A small v is a vacancy.", "lab_check": "This method missed its lab check, whose mark was a mean miss of 25%. On 36 shifts of a host's atom with one or two known bonds changed, r²SCAN's mean miss was 0.63 eV, or 56% of the measured shifts' mean size (59% in HSE06 and 52% in PBEsol). Of the 34 that were measured at 0.3 eV or more, it gave 33 the right sign and 1 almost no shift, but it gave the smaller shift of Si–H in silicon the wrong sign. All are lines of O, C, Si, Ge or As, so no metal's line was checked, and none was measured at a lone defect in a bulk crystal. They are of the same bond at a surface, at an interface or in a film, where its strain, screening and charge differ. Our shift was too large in 13 of the 14 where our defect was charged (mostly O–H), and too small in 15 of the 22 where it was neutral. On 6 shifts between two forms of a guest, mostly in heavily doped or implanted samples, r²SCAN's mean miss was 2.55 eV (89%), with every sign right. Most of that miss is from two shifts in SiO₂ between forms of opposite charge, which it made about 2.5 times too large.", "known_error": "In our tests in r²SCAN, a cell about twice as large moved 35 shifts at 16 charged defects by a mean 0.02 eV (1.5% of their mean size) and at most 0.08, and 12 shifts at 6 neutral ones by a mean 0.04 eV (6%) and at most 0.15, at a deep defect in silicon. A cutoff of 600 eV with harder PAW files for the light elements moved 20 shifts by a mean 0.01 eV (0.7%). Like atoms' core levels in the perfect cells differ by up to 0.04 eV, and mostly by under 0.01, so a shift of under 0.1 eV means little. Searching 61 defects again, with three times the random moves, found a lower state at 7 of their 183 stable charges (4%).", "notes": ["In our test on one pair of gas molecules, the frozen core of this PAW file for B made the B 1s shift 7% larger than all-electron ΔSCF's in PySCF.", "In our tests on a few gas molecules, the frozen core of this PAW file for P made P 2p shifts about 8% larger than all-electron ΔSCF's in PySCF."], "lines": [{"line": "B 1s", "atom": "B1", "which": "the defect's own B", "neighbours_in_r²SCAN": "4 N at 1.56 to 1.77 Å", "Bader_charge_in_r²SCAN_e": 2.22, "against": "the line of B_Si(-1) in the same crystal", "shift_eV": {"r²SCAN": 0.78, "HSE06": 0.8, "PBEsol": 0.75}, "agreement_between_methods": "The three methods agree on the sign. They span 0.05 eV, or 6% of their mean size.", "parts_in_r²SCAN_eV": {"initial_state": 0.81, "screening": -0.03}, "alignment_and_images_included_in_r²SCAN_eV": 0.42, "reference_sites_in_r²SCAN": [{"neighbours": "4 N at 1.60 to 1.62 Å", "Bader_charge_e": 2.23}]}, {"line": "P 2p", "atom": "P2", "which": "the defect's own P", "neighbours_in_r²SCAN": "4 N at 1.63 to 1.69 Å", "Bader_charge_in_r²SCAN_e": 3.44, "against": "the line of P_Si(+1) in the same crystal", "shift_eV": {"r²SCAN": -0.78, "HSE06": -0.78, "PBEsol": -0.74}, "agreement_between_methods": "The three methods agree on the sign. They span 0.04 eV, or 5% of their mean size.", "parts_in_r²SCAN_eV": {"initial_state": -0.78, "screening": 0.0}, "alignment_and_images_included_in_r²SCAN_eV": -0.5, "reference_sites_in_r²SCAN": [{"neighbours": "4 N at 1.65 to 1.66 Å", "Bader_charge_e": 3.45}]}, {"line": "N 1s", "atom": "N6", "which": "the N whose bonds the defect changes most, or one of several such, which is on or near a site of its own, 1.6 Å from the nearest part of the defect", "neighbours_in_r²SCAN": "1 P at 1.63 Å, 1 Si at 1.76 Å and 1 B at 1.77 Å", "Bader_charge_in_r²SCAN_e": -2.14, "against": "the line of N on the same kind of site in the perfect crystal", "shift_eV": {"r²SCAN": 0.27, "HSE06": 0.29, "PBEsol": 0.29}, "shift_from_the_mean_line_of_all_its_sites_eV": {"r²SCAN": 0.37, "HSE06": 0.39, "PBEsol": 0.39}, "agreement_between_methods": "The three methods agree on the sign. They span 0.02 eV, or 7% of their mean size.", "parts_in_r²SCAN_eV": {"initial_state": 0.47, "screening": -0.2}, "alignment_and_images_included_in_r²SCAN_eV": -0.08, "reference_sites_in_r²SCAN": [{"is_this_atom's": true, "share": 0.75, "neighbours": "3 Si at 1.73 to 1.74 Å", "Bader_charge_e": -2.31, "shift_from_the_mean_eV": 0.1}, {"share": 0.25, "neighbours": "3 Si at 1.73 Å", "Bader_charge_e": -2.31, "shift_from_the_mean_eV": -0.3}]}], "structure_in_r²SCAN": {"shape": "One B lies on a 4-fold site of Si, with 4 N at 1.56 to 1.77 Å. One P lies on a 4-fold site of Si, with 4 N at 1.63 to 1.69 Å. Those two atoms are 2.88 Å apart.", "largest_force_eV_per_Å": 0.02, "triplet_above_the_closed_shell_at_this_structure_and_k_point_eV": 5.11, "nearest_and_most_shifted_atoms": {"columns": "atom, x, y and z (Å from the defect's middle), Bader charge (e), and initial-state shift (eV; B 1s, N 1s, P 2p and Si 2p) from its own site in the perfect crystal, or for one of the defect's own atoms from its reference", "rows": ["B1 0.001 -0.038 1.438 +2.22 +0.81", "P2 -0.001 0.038 -1.438 +3.44 -0.78", "N3 1.285 -0.928 1.392 -2.27 -0.32", "N4 -1.308 -0.929 1.407 -2.27 -0.29", "N5 -0.014 0.910 2.733 -2.26 -0.39", "N6 -0.029 0.906 -0.056 -2.14 +0.47", "N7 1.325 -0.963 -1.506 -2.24 +0.89", "N8 -1.342 -0.950 -1.497 -2.25 +0.84", "N9 -0.023 0.948 -2.859 -2.23 +0.94", "Si10 0.012 0.037 4.232 +3.08 -0.24", "Si11 1.134 -2.644 1.404 +3.08 -0.15", "Si12 2.896 -0.312 1.409 +3.08 -0.18", "Si13 -2.166 -1.444 2.828 +3.08 -0.19", "Si14 0.013 0.021 -4.386 +3.08 +0.33", "Si15 -2.158 -1.440 0.002 +3.07 +0.09", "Si16 -0.215 2.654 -0.048 +3.08 +0.04"]}, "references": {"B_Si(-1)": "One B lies on a 4-fold site of Si, with 4 N at 1.60 to 1.62 Å.", "P_Si(+1)": "One P lies on a 4-fold site of Si, with 4 N at 1.65 to 1.66 Å."}, "primitive_cell_Å": ["0.0000 0.0000 -2.9061", "3.8027 -6.5865 0.0000", "-7.6055 0.0000 0.0000"], "supercell_matrix": [[0, 2, 1], [0, 1, -1], [-4, -1, 0]], "nearest_image_Å": 13.2}, "run_times": ["r²SCAN relaxation in VASP, with core levels and a triplet's single point, 3 runs (168 atoms): 603 to 785 s each on 16 vCPUs (AMD EPYC).", "r²SCAN relaxation of the perfect cell in VASP, with core levels and Bader charges (168 atoms): 447 s on 16 vCPUs (AMD EPYC).", "r²SCAN single point in VASP, and its Bader charges in critic2, 4 runs (168 atoms): 155 to 265 s each on 16 vCPUs (AMD EPYC).", "r²SCAN single points without a core hole and with each, in VASP, from a semilocal warm-up, 4 runs (168 atoms): 357 to 740 s each on 16 vCPUs (AMD EPYC, Intel Xeon).", "HSE06 single point without a core hole, in VASP, from a semilocal warm-up, 4 runs (168 atoms): 534 to 745 s each on 16 vCPUs (AMD EPYC, Intel Xeon).", "HSE06 single point with a core hole, in VASP, from a semilocal warm-up, 7 runs (168 atoms): 585 to 1,296 s each on 16 vCPUs (AMD EPYC, Intel Xeon).", "PBEsol single points without a core hole and with each, in VASP, from a semilocal warm-up, 4 runs (168 atoms): 196 to 352 s each on 16 vCPUs (AMD EPYC, Intel Xeon).", "PBEsol single point without a core hole, in VASP, from a semilocal warm-up (168 atoms): 168 s on 16 vCPUs (AMD EPYC)."]}